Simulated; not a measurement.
{"formula": "Ag2PbOsCl8", "space_group": "P2/m", "property": "Mössbauer parameters", "of": {"nucleus": "189Os"}, "method": {"name": "r²SCAN+rVV10", "program": "dft", "known_error": "These runs use the DFT code's usual PAW data, as the ground state did."}, "notes": ["The parameters are for atoms at rest. Velocities are for the γ ray of 36.2 keV. The coupling is eQVzz, for the ground level's tabulated quadrupole moment Q of +860 mb (Stone, IAEA, INDC(NDS)-0833, 2021).", "The hyperfine field rests on the calculated magnetic order, leaves out its orbital and dipolar parts, which can be as large, and isn't given as a value. It has hardly been tested at this nucleus, and may be several times off.", "The isomer shift is against a source of ¹⁸⁹Ir, from the density at the nucleus by a straight line that is fitted to the measured shifts of 5 sites. So few sites, none of them in an alloy, make the known error itself unsure, and three of them are complex ions, which we calculated in salts of our own choice. We haven't compared this nucleus's calculated couplings with measured ones.", "Spin–orbit coupling is left out, which can move the gradients at and beside Pb and Os. In our tests it moved some heavy elements' by next to nothing, and Bi's in Bi₂Se₃ by over half.", "The gradients are those of the magnetic state, whose order, uneven filling of the orbitals or slight distortion can give a site a gradient or an asymmetry that the structure's symmetry forbids.", "The gradient at Os depends on how its open d shell is filled, which spin–orbit coupling, left out here, can change. In our tests on four salts of Fe with nearly degenerate d orbitals, the splittings were mostly 1.6 to 3 times too large.", "The remaining notes are on the crystal's structure and ground state.", "Without a U, r²SCAN+rVV10 can turn an insulating oxide or halide with moments into a metal.", "The magnetic orders were compared without spin–orbit coupling, which is strong on Os, and can change which is lowest.", "r²SCAN+rVV10 can give a metal moments that are too large, or that the real one lacks, and can choose the wrong order."], "caution": "Some of these results are doubtful; see the notes after them.", "structure": {"cell": {"a": 5.824, "b": 8.133, "c": 6.61, "beta": 111.2}, "sites": [["Ag", "2i", 0, 0.2388, 0], ["Pb", "1c", 0, 0, 0.5], ["Os", "1f", 0, 0.5, 0.5], ["Cl", "2m", 0.2832, 0, 0.2242], ["Cl", "2n", 0.2116, 0.5, 0.2636], ["Cl", "4o", 0.2615, 0.2959, 0.7134]], "relaxed_in": "r²SCAN+rVV10", "starting_structure": "a calculated one from the Alexandria database"}, "values": {"sites": {"Os": {"isomer_shift_mm_per_s": 1.13, "quadrupole_coupling_mm_per_s": 11.39, "Vzz_1e21_V_per_m2": 16.0, "asymmetry": 0.79, "Vzz_axis": "at 67° to its shortest bond (to Cl)", "contact_hyperfine_field_T": null}}}, "ground_state": {"method": "r²SCAN+rVV10", "program": "dft", "energy_above_hull_meV_per_atom": 46, "magnetic_order": "antiferromagnetic"}, "notes_on_the_results": {"notes": ["At Os, a coarser mesh of k-points changes the quadrupole coupling by 1.62 mm/s.", "At Os the calculation gives a contact hyperfine field of size 40.7 T.", "By Löwdin's projections in the DFT code, Os's d orbitals hold 6.46 electrons, and dxy + dx²−y² − (dxz + dyz)/2 − dz² is +0.21, with z along the axis of Vzz. These counts move charge from anions to cations, so they compare only between sites with like neighbours, and to about 0.03 electron. A positive imbalance makes Vzz more positive, but uneven p orbitals, which aren't counted, often outweigh it.", "The remaining notes are on the crystal's structure and ground state.", "The crystal's relaxation began in space group P-1 with 12 atoms in the primitive cell, and ended within 0.03 Å of the higher symmetry of space group P2/m.", "Spin–orbit coupling takes the ground state's density of states at the Fermi level from 0.24 to 0.33 per eV per atom."]}, "run_times": {"this_property": ["r²SCAN+rVV10 single point with electric field gradients (24 atoms, 320 k-points, spin-polarised): 3.4 min on 16 vCPUs (Intel Xeon).", "r²SCAN+rVV10 single point with electric field gradients on a coarser k-mesh as a check (24 atoms, 144 k-points, spin-polarised): 1.7 min on 16 vCPUs (Intel Xeon).", "r²SCAN+rVV10 single point (24 atoms, 168 k-points, spin-polarised): 1.9 min on 16 vCPUs (Intel Xeon).", "Together these used 1.9 vCPU-hours."]}}